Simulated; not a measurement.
{"formula": "BaBiO3", "space_group": "C2/m", "property": "point defect", "of": {"defect": "S on O's site", "site": ["O", "8j", 0.0396, 0.2577, 0.3011]}, "method": {"name": "r²SCAN supercell at one k-point, searched from several starting structures in PBEsol, corrected for its size, and set against HSE06's band edges", "program": "VASP 6.6.1, with our DFT code for the band edges and the permittivity, and pydefect 0.10.1 for the correction", "known_error": "This sort of defect wasn't checked systematically, but donors' levels deeper than 0.1 eV were 0.4 eV from measured ones on average, and anion vacancies' 0.6 eV; formation energies were 0.5 eV off for Schottky and Frenkel pairs, nearly all in halides, and a like calculation of neutral oxygen vacancies was 0.8 eV off."}, "notes": ["The band edges are HSE06's, by our DFT code, 0.7 eV apart. Aligned by the mean electrostatic potential, HSE06's valence-band top lies 0.32 eV below r²SCAN's, and its conduction-band bottom 0.09 eV above r²SCAN's, whose gap is 0.28 eV with the supercell's settings. These values leave out spin–orbit coupling, which narrows the ground state's gap by 0.07 eV. Unless it is said below, a deep level stays put while those edges move, so its depth changes by that edge's shift.", "An electron that might trap itself beside it wasn't sought. Only the nearest neighbours are listed, so longer bonds may be left out."], "caution": "Some of these results are doubtful; see the notes after them.", "values": {"stable_charges": null, "transition_levels": null, "formation_energy_with_fermi_level_at_valence_band_top_eV": null, "formation_energy_with_fermi_level_in_mid_gap_eV": null}, "structure": {"cell": {"a": 10.641, "b": 6.15, "c": 6.207, "beta": 125.33}, "sites": [["Ba", "4i", 0.2489, 0, 0.7425], ["Bi", "2a", 0, 0, 0], ["Bi", "2d", 0, 0.5, 0.5], ["O", "4i", 0.2606, 0, 0.1886], ["O", "8j", 0.0396, 0.2577, 0.3011]], "relaxed_in": "r²SCAN", "starting_structure": "a measured one from the Crystallography Open Database"}, "ground_state": {"method": "r²SCAN", "program": "our DFT code", "energy_above_hull_meV_per_atom": 0, "magnetic_order": "none"}, "notes_on_the_results": {"notes": ["Charges from +2 to −2 were calculated, in a supercell of 60 atoms whose images lie 10.6 Å apart. There, at one mean-value k-point, away from Γ, VASP relaxed 15 defect structures with PBEsol, and then, with r²SCAN, the best at each charge that the defect held. A relaxation stops, often at its first step in the second functional, once it is predicted to gain under 4 meV more in the first or 8 meV in the second, and that gain is counted. One that runs out of steps may have up to 50 meV left. The size correction (after Kumagai and Oba) uses a static permittivity of 30 to 40 by axis. Of two sites it is on the one that is lowest at a charge of 0, by 0.10 eV in PBEsol. Its other charges were started only there, and on another site its levels may differ.", "The defect's levels aren't settled, since at a charge of +2 the whole cell rearranged. Started from the same rearrangement, the perfect supercell gains nothing that matters in PBEsol, so the rearrangement is the defect's own, and reaches too far for this cell.", "The study goes on without counting those runs of the defect, so none of the numbers below is settled. That leaves no calculated state at a charge of +2, though one there may be stable. It may lie far lower, so any formation energy below may be far too high, and any charge beyond those that were calculated is a guess. The states that are counted give no level in the gap.", "At a charge of 0, it has 2 Bi at 2.45 to 2.59 Å, where O had 2 Bi at 2.13 to 2.30 Å.", "Formation energy, not settled: 7.05 eV with the Fermi level in mid-gap (7.05 eV at the valence-band top and 7.05 eV at the conduction-band bottom), under the conditions of growth that favour the defect most, with chemical potentials, counted from the elements at 0 K, of −5.34 eV for S and −1.13 eV for O, in equilibrium with solid Ba₂Bi₂O₅ from the Materials Project, solid BaBi₂O₄ (structure by analogy) and solid BaSO₄ from the Materials Project.", "At a charge of +2 at least one starting structure didn't settle, or rearranged the whole cell, and is left out. Not every starting structure settled in the search for a distortion that traps a hole at a charge of 0, so a lower state at a charge of +1 may have been missed.", "These further numbers aren't settled. A state at a charge of +2 isn't counted, since the whole cell rearranged. If it is counted, then by r²SCAN's own states, at +2, 0, −1 and −2, (+2/0) lies 0.02 eV below the conduction-band bottom. The formation energy in mid-gap is then 6.40 eV, under the conditions of growth that favour the defect most.", "The remaining notes are on the crystal's structure and ground state.", "In r²SCAN, a gap as narrow as this crystal's is often half the real one, or less."]}, "run_times": {"this_property": ["Our DFT code, r²SCAN single point, 2 runs (10 atoms): 8 s (60 k-points) and 32 s (6×6×6 k-mesh) on 4 vCPUs (Intel Xeon).", "Our DFT code, HSE06 single point with band energies (10 atoms, 105 k-points, bands at 7 k-points): 82 s on 16 vCPUs (AMD EPYC).", "Our DFT code, r²SCAN single point with band energies (10 atoms, 5×5×5 k-mesh, bands at 4 k-points): 23 s on 4 vCPUs (Intel Xeon).", "Our DFT code, r²SCAN DFPT Γ-point phonons, permittivity and Born charges with their ground state (10 atoms, 5×5×5 k-mesh, 7×7×7 k-mesh for the density and further k-points of its own for the field's response): 50 s on 16 vCPUs (AMD EPYC).", "pydefect, finite-size charge corrections, 16 runs: 1 to 3 s each on 4 vCPUs, summing to 30 s.", "Its runs, timed or not, include those on the perfect crystal, and any on an element, but not those behind its hull of competing phases."]}}